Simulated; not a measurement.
{"formula": "CdSO4·H2O", "space_group": "P2_1/c", "property": "point defect", "of": {"defect": "Li on Cd's site"}, "method": {"name": "r²SCAN supercell at one k-point, searched from several starting structures in PBEsol, relaxed in VASP, given its energies by single points in our DFT code, corrected for its size, and set against HSE06's band edges", "program": "VASP 6.6.1 for the supercells' structures, with our DFT code for their energies, our DFT code for the band edges and the permittivity, and pydefect 0.10.1 for the correction", "known_error": "Twenty-four acceptors' levels were 0.26 eV from measured ones on average, and mostly too deep, and localised holes were up to 0.8 eV too deep; formation energies were 0.5 eV off for Schottky and Frenkel pairs, nearly all in halides, and a like calculation of neutral oxygen vacancies was 0.8 eV off. All those tests but the oxygen vacancies' had VASP's energies for the supercells, and not our DFT code's. The cells weren't relaxed again in our DFT code, which would usually change the energies only slightly. A capture's relaxation and emission peak are more sensitive to that."}, "notes": ["Charges from +1 to −1 were calculated, in a supercell of 108 atoms whose images lie 10.6 Å apart. There, at one mean-value k-point, away from Γ, VASP relaxed eight defect structures with PBEsol, and then, with r²SCAN, the best at each charge that the defect held. A relaxation stops, often at its first step in the second functional, once it is predicted to gain under 4 meV more in the first or 8 meV in the second, and that gain is counted. One that runs out of steps may have up to 50 meV left. The size correction (after Kumagai and Oba) uses a static permittivity of 6.5 to 7.8 by axis.", "The remaining notes are on the crystal's structure and ground state.", "The gap in r²SCAN is typically 20 to 30% too narrow, by our tests."], "caution": "Some of these results are doubtful; see the notes after them.", "structure": {"cell": {"a": 7.646, "b": 7.438, "c": 8.168, "beta": 122.5}, "sites": [["Cd", "4e", 0.2162, 0.2389, 0.4547], ["H", "4e", 0.2071, 0.5199, 0.6908], ["H", "4e", 0.4267, 0.0696, 0.3003], ["S", "4e", 0.2562, 0.6185, 0.2425], ["O", "4e", 0.1135, 0.7356, 0.6148], ["O", "4e", 0.1328, -0.0001, 0.7885], ["O", "4e", 0.2771, 0.098, 0.235], ["O", "4e", 0.3302, 0.5142, 0.1349], ["O", "4e", 0.4351, 0.6979, 0.4161]], "relaxed_in": "r²SCAN", "starting_structure": "a calculated one from the Materials Project"}, "values": {"host_band_gap_eV": 5.62, "stable_charges": [0, -1], "further_charges_may_be_stable": true, "transition_levels": [{"charges": "0/-1", "above_valence_band_eV": 1.75, "below_conduction_band_eV": 3.87, "kind": "hole localised at the defect"}], "formation_energy_with_fermi_level_at_valence_band_top_eV": {"0": 1.2, "-1": 2.95}, "formation_energy_with_fermi_level_in_mid_gap_eV": 0.14, "growth_for_these_energies": {"favours_the_defect": "most", "chemical_potentials_from_elements_at_0_K_eV": {"Li": -4.01, "Cd": -2.91}, "in_equilibrium_with": ["O₂ gas at 1000 K and 1 bar", "solid (H₃O)HSO₄ from the Materials Project", "solid Li₂SO₄ from the Materials Project"]}, "unpaired_electrons": {"0": 1, "-1": 0}, "capture_of_a_carrier": {"charge_before": 0, "captures": "electron", "zero_phonon_line_eV": 3.87, "relaxation_energy_eV": 1.38, "mean_phonon_energy_meV": 113, "huang_rhys_factor": null, "classical_barrier_to_nonradiative_capture_eV": 1.12, "emission_peak_if_radiative_eV": 2.49, "emission_width_at_300_K_eV": 0.94}}, "ground_state": {"method": "r²SCAN", "program": "our DFT code", "energy_above_hull_meV_per_atom": 0, "magnetic_order": "none"}, "notes_on_the_results": {"notes": ["Aligned by the mean electrostatic potential, HSE06's valence-band top lies 0.81 eV below r²SCAN's, and its conduction-band bottom 0.42 eV above r²SCAN's, whose gap is 4.39 eV with the supercell's settings. Unless it is said below, a deep level stays put while those edges move, so its depth changes by that edge's shift.", "The formation energies and levels are from single points in our DFT code with r²SCAN, at the same k-point, on the structures that VASP relaxed: the perfect cell's and the defect's at charges of 0 and −1, and also as the trapped hole distorts it. The elements' energies are our DFT code's too, as the chemical potentials are. The structures, the spins, the orbitals that decide which states count and the relaxation that follows a capture are VASP's. So are r²SCAN's own gap and band edges above, and the energy by which the perfect crystal traps a carrier, which therefore compares only roughly with the energies here.", "At the level (0/−1) the hole is localised on a pair of O that were 2.44 Å apart. Its energy is taken from the orbital that it empties, in the distorted cell with that orbital filled, since r²SCAN would spread it out, and moves with the valence-band top from r²SCAN to HSE06. It isn't known whether the defect can turn positive, since no starting structure put a second hole into the first one's distortion.", "At a charge of −1, it has 6 O at 2.08 to 2.29 Å, where Cd had 6 O at 2.26 to 2.41 Å. At a charge of 0 the defect has the localised hole. It is shared by two O, which close from 2.44 to 2.27 Å and hold 60% and 28% of its orbital.", "At a charge of 0 the defect can capture an electron from the conduction-band bottom, which frees 3.87 eV. The atoms then move, by 3.9 amu^½ Å in mass-weighted distance, and give 1.38 eV to phonons, so the emission peaks at 2.49 eV. Of that relaxation, 0.40 eV is the correction for the cell's size, mostly for the ions' polarisation beyond it. The motion and its forces are only those within the cell. By the forces that set off that motion, the phonons' mean energy is 113 meV, and so the Huang–Rhys factor is 12. That makes the band 0.93 eV wide at half its height in the cold, and 0.94 eV at 300 K. The two states' parabolas cross 1.1 eV up, which is the classical barrier to capture without light. Any error in HSE06's gap passes into these energies. Stiff modes rule the phonons' mean energy, and far softer ones the atoms' motion, so that Huang–Rhys factor can't be trusted. The electron is taken from its band's edge, though by this method it first traps itself in this crystal, by 0.25 eV, which would lower the zero-phonon line by as much. In our tests in GaN, this method's emission peaks were 0.15 to 0.9 eV too low.", "By this method a hole also traps itself in the perfect crystal, by 0.85 eV, so no more than the rest of its depth binds it to the defect.", "H₂ and O₂ are taken as no richer than at 1000 K and 1 bar, and all else is at 0 K. With the Fermi level less than 2.68 eV below the conduction-band bottom its energy is below zero, so it would form until it had pushed the Fermi level back.", "Only the nearest neighbours are listed, so longer bonds may be left out. HSE06 often makes so wide a gap too narrow, by a few tenths of an eV or, in the widest, by over 2 eV, so levels may lie further from one edge or both than is given, and one just inside the true gap may be missed. The edges' error also passes into the formation energies of charged states, and of those with a shallow or localised carrier."]}, "run_times": {"this_property": ["Our DFT code, r²SCAN single point (36 atoms, 3×3×3 k-mesh): 8 s on 4 vCPUs (AMD EPYC).", "Our DFT code, HSE06 single point (36 atoms, 20 k-points): 95 s on 16 vCPUs (AMD EPYC).", "Our DFT code, r²SCAN single point with band energies (36 atoms, 48 k-points, bands at 4 k-points): 8 s on 16 vCPUs (AMD EPYC).", "Our DFT code, r²SCAN DFPT Γ-point phonons, permittivity and Born charges with their ground state (36 atoms, 3×3×3 k-mesh, further k-points of its own for the field's response): 82 s on 16 vCPUs (AMD EPYC).", "pydefect, finite-size charge corrections, 17 runs: 2 to 3 s each on 4 vCPUs (Intel Xeon), summing to 39 s.", "Our DFT code, r²SCAN single point, 4 runs (108 atoms, 1 k-point): from 16 s to 61 s (spin-polarised) on 4 vCPUs (Intel Xeon), summing to 2.2 min.", "Our DFT code, r²SCAN single point with band energies (36 atoms, 48 k-points, bands at 13 k-points): 33 s on 4 vCPUs (Intel Xeon).", "Its runs, timed or not, include those on the perfect crystal, and any on an element, but not those behind its hull of competing phases."]}}